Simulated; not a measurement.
{"formula": "Hf6ZnAl", "space_group": "P4/mmm", "property": "optical response and colour of a metal", "method": {"name": "r²SCAN", "program": "dft", "known_error": "In our tests on 21 metals, its reflectance near 633 nm missed the measured one by 4 percentage points in the median, but by 19 to 28 in copper, TiN and AuAl₂, and in an earlier test by 38 in VN."}, "notes": ["The spectrum is that of independent particles, without local fields or spin–orbit coupling. The free electrons' damping isn't calculated, but taken as 0.1 eV. The transitions between bands are smeared by 0.1 eV, and their lifetimes, which would smooth peaks and dips, are left out.", "A reflectance is a flat surface's at normal incidence, and the colour is that of its mirror reflection in daylight. They and ε are means over polarisations. The film is free-standing and has that mean ε, and the sunlight is AM1.5G. The sphere is far smaller than the wavelength, and a value for a range is a mean over photon energy.", "The lowest plasmon is taken as the first energy at which ε₁ rises through zero with an ε₂ under 2, or under 5 if that zero is sharp. The strongest peak of energy loss can lie far higher. Over 8 eV ε₁ often grazes zero, so the plasmon can be many eV wide, and another zero could have counted. Its energy hasn't been tested against measurement."], "values": {"unscreened_plasma_energy_of_free_electrons_eV": 3.26, "polarisation_of_plasmon_and_onset": "none, as they are those of the mean ε", "lowest_plasmon_eV": 17.13, "interband_onset_eV": null, "reflectance_percent": {"450 nm": 56, "550 nm": 60, "633 nm": 59, "650 nm": 60}, "permittivity_at_633_nm": {"ε1": -2.8, "ε2": 25}, "interband_ε2": {"0.5 eV": 70, "0.75 eV": 51, "1 eV": 53, "1.25 eV": 48, "1.5 eV": 34, "2 eV": 25, "3 eV": 14, "5 eV": 8.1}, "plasmonic_quality_−ε1/ε2_at_633_nm": 0.11, "colour_CIELAB": {"L*": 82, "a*": -1, "b*": 3, "C*": 3}, "sunlight_absorbed_by_an_opaque_piece_percent": 38, "daylight_through_a_10_nm_film_percent": 19, "width_of_hyperbolic_range_eV": 0.0, "absorption_of_a_small_sphere_in_water_um2_per_um3": {"400 to 700 nm": 14, "700 to 1350 nm": 3.8}, "mean_interband_ε2_from_800_to_2500_nm": 50}, "structure": {"cell": {"a": 6.082, "c": 4.308}, "sites": [["Hf", "2e", 0, 0.5, 0.5], ["Hf", "4j", 0.2506, 0.2506, 0], ["Zn", "1b", 0, 0, 0.5], ["Al", "1d", 0.5, 0.5, 0.5]], "relaxed_in": "r²SCAN", "starting_structure": "a calculated one from the Alexandria database"}, "ground_state": {"method": "r²SCAN", "program": "dft", "energy_above_hull_meV_per_atom": 44, "magnetic_order": "none"}, "notes_on_the_results": {"notes": ["The free electrons' plasma energy is 3.26 eV (3.2 across c and 3.3 along c). The mean ε₁ first rises through zero at 0.61 eV, but with an ε₂ of 61 that is too damped to count as a plasmon. The lowest zero that is sharp, or has little loss, is the plasmon at 17.13 eV.", "The mean ε₂ of the transitions between bands is already over 1 at 0.3 eV, the lowest energy that is looked at, so no onset is given. A clear window, in which it stays under 1 just above the plasmon, is looked for only where the plasmon lies under 5 eV.", "The absorption of a small sphere of it in water has no strong, clear peak between 0.5 and 5 eV, but rises to 65 μm² per μm³ by 5 eV. The sphere's plasmon needs ε₁ near −3.5 and a small ε₂.", "From 0.53 eV to 0.64 eV, ε₁ is negative for one polarisation and positive for another, and that is the widest of several such stretches. But to count as hyperbolic it has to be larger in size than ε₂ in both, and no such range is 0.05 eV wide. Within that stretch it comes nearest at 0.60 eV, where ε is −3.8 + 63i across c and 4.2 + 62i along c."]}, "run_times": {"this_property": ["r²SCAN single point with independent-particle optics (8 atoms, 350 k-points, 175-point k-mesh for the optics, 164 bands, k·p interpolation between the k-points): 95 s on 4 vCPUs (AMD EPYC)."]}}